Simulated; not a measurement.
{"formula": "BaSrMgSbP", "space_group": "Cmc2_1", "property": "electronic permittivity and Born charges", "method": {"name": "HSE06 perturbation theory, with the ions held, on the structure from r²SCAN+rVV10", "program": "dft", "known_error": "In our tests of HSE06 on 19 crystals without moments, the electronic permittivity was typically 2% from the measured one, and at worst 35% too low."}, "notes": ["The structure's stability wasn't tested in HSE06.", "The values leave out spin–orbit coupling.", "The remaining notes are on the crystal's structure and ground state.", "Without spin–orbit coupling, a narrow gap in r²SCAN+rVV10 of a compound of Sb, Te, Hg or Tl can be too wide as well as too narrow."], "caution": "Some of these results are doubtful; see the notes after them.", "structure": {"cell": {"a": 4.579, "b": 17.342, "c": 8.055}, "sites": [["Ba", "4a", 0, 0.2185, 0], ["Sr", "4a", 0, 0.0365, 0.3668], ["Mg", "4a", 0, 0.4062, 0.2059], ["Sb", "4a", 0, 0.4329, 0.572], ["P", "4a", 0, 0.1592, 0.6277]], "relaxed_in": "r²SCAN+rVV10", "starting_structure": "a calculated one from the Open Quantum Materials Database"}, "values": {"electronic_permittivity": null, "refractive_index": null, "principal_refractive_indices": null, "birefringence": null, "reflectance_below_the_gap": null, "electronic_polarisability_Å3_per_formula_unit": null, "electronic_permittivity_tensor": null, "born_charges_e": null}, "ground_state": {"method": "r²SCAN+rVV10", "program": "dft", "energy_above_hull_meV_per_atom": 19, "magnetic_order": "none"}, "notes_on_the_results": {"notes": ["Those differ slightly, which adds to the error of any difference between the runs, and can by itself fail a check.", "The numbers that follow are only as calculated, and are too unsure to count as results. The response to a field didn't converge with the k-points of our usual mesh, and no finer one was run.", "Electronic permittivity ε∞, with the ions held: 7.47 along a, 7.39 along b and 7.64 along c, with a mean of 7.50. Well below the gap and above the vibrations, the mean gives a refractive index of 2.739, and the birefringence is 0.046.", "Born charges in e, as means over directions: Ba +2.50 (principal values +1.80, +2.28 and +3.40), Sr +2.03 (principal values +1.44, +2.16 and +2.48), Mg +1.77 (principal values +1.47, +1.83 and +2.01), Sb −2.99 (principal values −3.31, −2.97 and −2.68), P −3.31.", "Where the gap without exact exchange is narrow or closed, as it is here, HSE06's electronic permittivity can be far off."]}, "run_times": {"this_property": ["HSE06 single point (10 atoms, 24 k-points): 18 s on 16 vCPUs (AMD EPYC).", "HSE06 DFPT permittivity and Born charges with their ground state (10 atoms, 24 k-points): 13 min on 32 vCPUs (AMD EPYC).", "r²SCAN DFPT permittivity and Born charges with their ground state (10 atoms, 24 k-points): 2.7 min on 4 vCPUs (AMD EPYC).", "r²SCAN DFPT permittivity and Born charges with their ground state (10 atoms, 80 k-points, 640-point k-mesh for the density and further k-points of its own for the field's response): 97 s on 16 vCPUs (AMD EPYC).", "Together these used 7.9 vCPU-hours."]}}